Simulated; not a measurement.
{"fragment": "Si2H6", "formula": "Si2H6", "face": "CoSi(100)", "about": "Part of a network of reactions for the thermal atomic layer deposition of CoSi on itself. The slab was cut from the crystal at rev-vdW-DF2's lattice (a = 4.419 Å), and is 7.5 Å thick, with its lowest 50% of atoms held and Co and Si outermost. In rev-vdW-DF2 it had the lowest surface energy, by only 1 to 3%, of 29 endings of 6 low-index faces that aren't polar, each in its smallest cell, at chemical potentials midway between those of the film's equilibria with its two neighbouring solids. In rev-vdW-DF2's tests of this slab with Cl, CO and an adatom, a finer k-mesh than the energies' moved an energy of adsorption by up to 0.008 eV (0.5%), a wider cell (where the site was the same) by 0.005 eV (0.3%), and more held layers by 0.01 eV (0.7%), where the percentages are of those energies' mean size. The clean slab has no moment in rev-vdW-DF2, but r²SCAN+rVV10 has a magnetic state that is 20 meV an atom lower, which isn't used.", "method": "Plane-wave PAW DFT. rev-vdW-DF2 made the structures and vibrations, from starts that learned potentials proposed, and r²SCAN+rVV10, optB88-vdW and RPBE are single points on those structures. optB88-vdW is close kin to rev-vdW-DF2, so their agreement shows little, and RPBE has no dispersion, so it binds large fragments too weakly. A star marks what is adsorbed. Each fragment is alone in its cell on a clean face, where a film that grows is crowded and rough. Energies are electronic, with no zero-point energy unless they say so. The slab is Co48Si48, with its lowest 48 atoms held, in a cell of 1.17 nm² by 25 Å, with a dipole correction. Its k-mesh is 2×2 shifted for structures and 3×3 for energies, which are extrapolated from a Gaussian smearing of 0.2 eV. Each energy had a search for lower electronic states. rev-vdW-DF2's also tested for a magnet, and the other methods have spin only where it found one. Free molecules and solids were relaxed in rev-vdW-DF2 too, in cells and meshes of their own, and each method has one cutoff for them and the slab. Atoms count as bonded within 1.22 times the sum of their covalent radii plus 0.1 Å, and hollows of different stacking aren't told apart. Wavenumbers are with the slab held still, so by the reduced mass the stretch of a bond to one of its atoms is too low, by up to about half where that atom is much the lighter.", "search": "The learned potential PET-MAD relaxed 40 starts, which were made by bringing the free molecule down onto the face, and as that could put its centre on the slab, 24 more that were docked. It then tried 16 changes to the lowest. Another learned potential relaxed 96 more starts. DFT relaxed 3 of the proposed structures.", "known_errors": ["Against 9 binding energies of H, O and small molecules on Ru, Rh and Ir, derived from measurements, the mean absolute error was 0.33 eV (29% of the mean size) in rev-vdW-DF2, 0.49 (43%) in r²SCAN+rVV10, 0.33 (29%) in optB88-vdW and 0.29 (25%) in RPBE. In rev-vdW-DF2, all of them were too strong. RPBE's error is mostly that of NH₃ and two alkanes, which it binds too weakly or not at all. In rev-vdW-DF2, 7 differences between them of over 0.2 eV (0.61 on average) were 25% off, and 100% had the right sign. So rev-vdW-DF2 missed our pass mark (0.2 eV and 25%, with differences under 50% off and 85% right in sign). Trends between faces are barely tested. No measured case had a halogen, a precursor or a large ligand, or was on Mo or a compound.", "A random 75 early fragments were searched again, about three times as hard and from another seed. In rev-vdW-DF2 that found a state over 0.1 eV lower (3% of a mean formation energy) in 6 of them, by at most 0.8 eV. The larger ones among them had had about 50 to 65 starts on PET-MAD, where later ones have 112."], "first_starts_that_became_something_else_on_PET-MAD": {"SiH3SiH2* + H*": 15, "SiH3SiH* + 2 H*": 1}, "adsorption_energy_eV": {"reaction": "Si2H6(g) → Si2H6*", "rev-vdW-DF2": -2.26, "r²SCAN+rVV10": -2.67, "optB88-vdW": -2.06, "RPBE": -1.33, "range": "1.34 eV, 64% of their mean size (0.61 eV without RPBE)", "signs": "agree"}, "formation_energy_eV": {"reaction": "2 SiH4(g) → Si2H6* + H2(g)", "rev-vdW-DF2": -2.15, "r²SCAN+rVV10": -2.54, "optB88-vdW": -1.92, "RPBE": -1.21, "range": "1.33 eV, 68% of their mean size (0.62 eV without RPBE)", "signs": "agree"}, "desorption": {"about": "Whole, by detailed balance with an ideal gas, assuming that every collision sticks with no barrier, on 15 sites a nm². It may react sooner. The adsorbate's atoms vibrate harmonically on a rigid slab, with imaginary modes and those under 50 cm⁻¹ raised to that, which understates the entropy of what is loosely bound.", "°C": [200, 300, 400], "rev-vdW-DF2_zero_point_change_on_adsorbing_eV": 0.01, "free_energy_of_adsorption_at_10_Pa_eV": {"rev-vdW-DF2": [-1.0, -0.74, -0.48], "r²SCAN+rVV10": [-1.41, -1.15, -0.89], "optB88-vdW": [-0.79, -0.53, -0.28], "RPBE": [-0.07, 0.19, 0.45]}, "log10_rate_constant_per_s": {"rev-vdW-DF2": [-6.6, -2.5, 0.3], "r²SCAN+rVV10": [-11.0, -6.1, -2.7], "optB88-vdW": [-4.4, -0.7, 1.9], "RPBE": [3.3, 5.6, 7.3], "range": [14.3, 11.7, 10.0], "range_without_RPBE": [6.6, 5.4, 4.6]}}, "in_rev-vdW-DF2": {"bonded": "Si to 1 Co and 1 Si (×2); H to 1 Co (×2)", "bonds_to_the_slab_Å": {"Si1–Co(s)": [2.28], "Si1–Si(s)": [2.47], "H4–Co(s)": [1.53], "Si5–Co(s)": [2.26], "Si5–Si(s)": [2.49], "H7–Co(s)": [1.54]}, "own_bonds_Å": {"Si1–H2": 1.5, "Si1–H3": 1.5, "Si1–H4": 1.76, "Si1–Si5": 2.64, "Si5–H6": 1.5, "Si5–H7": 1.78, "Si5–H8": 1.5}, "bader_charge_e": -0.01, "bader_charges_e": {"Si1": 1.6, "H2": -0.62, "H3": -0.64, "H4": -0.37, "Si5": 1.63, "H6": -0.63, "H7": -0.35, "H8": -0.64}, "work_function_eV": {"clean": 4.79, "with_it": 4.65}, "d_band_centre_of_the_bonded_atoms_when_clean_eV": -1.05, "largest_move_of_a_slab_atom_Å": 0.15, "wavenumbers_cm-1": "64 67 175 256 264 288 297 362 427 454 594 607 641 706 877 905 915 991 1755 1788 2103 2114 2126 2135", "poses_and_their_eV_above_it_on_the_structures_mesh": [["Si to 1 Co and 1 Si (×2); H to 1 Co (×2)", 0.0], ["Si to 1 Co (×2); H to 1 Co (×2)", 0.06]], "structure_Å": "Si1 0.00 0.00 2.09; H2 0.76 0.67 3.20; H3 -1.20 -0.66 2.68; H4 -0.41 1.60 1.48; Si5 2.03 -1.69 2.09; H6 2.82 -0.73 2.92; H7 3.43 -2.58 1.44; H8 1.48 -2.79 2.94; Si(s) 0.75 -1.12 0.03; Co(s) -0.26 1.02 0.07; Co(s) 2.90 -2.17 0.06"}, "doubts": ["Some of these results are doubtful; see the notes after them."], "notes_on_the_results": {"doubts": ["In DFT 1 of its 3 starts didn't stay whole, and the lowest of those became SiH3SiH2* + H*, so this minimum may be a high and short-lived one, whose energy is no guide to how strongly the face binds it."]}, "run_times": ["a search for a fragment's poses with the learned potential PET-MAD (104 atoms): 581 s on 16 vCPUs (AMD EPYC).", "relaxations with a learned potential, and not DFT (104 atoms): 7 s on one shared H100.", "rev-vdW-DF2 relaxation of a slab, 4 runs (96 to 104 atoms): 26 to 142 s each on 16 vCPUs (AMD EPYC).", "rev-vdW-DF2 single point on a slab, with a search for lower electronic states, 4 runs (96 to 104 atoms): 18 to 600 s each on 16 vCPUs (AMD EPYC, Intel Xeon).", "r²SCAN+rVV10 single point on a slab, with a search for lower electronic states, 2 runs (96 to 104 atoms): 173 to 176 s each on 16 vCPUs (AMD EPYC).", "optB88-vdW single point on a slab, with a search for lower electronic states, 2 runs (96 to 104 atoms): 42 to 59 s each on 16 vCPUs (AMD EPYC).", "RPBE single point on a slab, with a search for lower electronic states, 2 runs (96 to 104 atoms): 36 to 64 s each on 16 vCPUs (AMD EPYC).", "rev-vdW-DF2 force constants of an adsorbate by finite differences in the DFT code, 2 runs (104 atoms): 510 to 641 s each on 16 vCPUs (AMD EPYC)."]}